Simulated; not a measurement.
{"formula": "Ca2MgMnSe4", "space_group": "P2/m", "property": "relaxed structure and formation energy", "method": {"name": "r²SCAN", "program": "dft", "known_error": "On compounds other than oxides and halides in our tests, it missed measured formation enthalpies by 0.06 eV per atom and volumes by 1.6% on average. Its competing phases and elements may have used any of our builds. Put on one zero, their energies agreed within 0.13 meV per atom in nine of ten, but about one magnetic run in fifty ended in another state."}, "notes": ["A learned potential took the relaxation's first steps, and DFT finished it. No distortion of lower symmetry was looked for, except any that an order of spins or orbitals brings, so the crystal may be unstable against one.", "The hull is built from a list of measured and predicted phases of these elements, in the same method. Most of those were relaxed by a learned potential and then loosely by DFT, which in a few left the potential's cell as it was.", "In our tests the cohesive energies of 22 transition metals missed by 0.4 eV per atom on average, and a compound carries its elements' errors in proportion.", "A label such as Ca1 counts that element's sites, in the structure's order.", "Through its 6 Se, Ca1 shares edges with 6 Ca, 4 Mg and 2 Mn, and corners with 6 Mn. Through its 6 Se, Ca2 shares edges with 6 Ca, 2 Mg and 4 Mn, and corners with 6 Mg. Through its 6 Se, Mg shares edges with 6 Ca, 2 Mg and 4 Mn, and corners with 6 Ca. Through its 6 Se, Mn shares edges with 6 Ca, 4 Mg and 2 Mn, and corners with 6 Ca.", "Our list of phases has no other structure of this formula, so none was compared.", "Its gap is called direct or indirect in the zone of the magnetic cell, which is twice as large as the crystal's primitive cell and folds its bands.", "r²SCAN can choose the wrong magnetic order, or give one to a crystal that really has none."], "caution": "Some of these results are doubtful; see the notes after them.", "values": {"formation_energy_eV_per_atom": -1.722, "energy_above_hull_meV_per_atom": 43, "cohesive_energy_eV_per_atom": 4.12, "band_gap_eV": 2.02, "gap_is_direct": false, "least_direct_gap_eV": 2.11, "density_g_per_cm3": 4.27, "volume_Å3_per_atom": 23.12, "magnetic_order": "antiferromagnetic", "kind_of_order_is_decided_in_this_method": true, "net_moment_μB_per_formula_unit": 0.0, "dimensions_of_bonding": 3, "is_polar": false, "nearest_neighbours_Å": {"Mg–Se": 2.77, "Mn–Se": 2.77, "Ca–Se": 2.93}, "neighbours": {"Ca1": "6 Se at 2.93 Å [CaSe₆ octahedron, angles 87 to 93°]", "Ca2": "6 Se at 2.93 Å [CaSe₆ octahedron, angles 87 to 93°]", "Mg": "6 Se at 2.77 Å [MgSe₆ octahedron, angles 87 to 93°]", "Mn": "6 Se at 2.77 Å [MnSe₆ octahedron, angles 86 to 94°]", "Se1": "1 Mn at 2.77 Å, 2 Mg at 2.77 Å and 3 Ca at 2.93 Å", "Se2": "2 Mn at 2.77 Å, 1 Mg at 2.77 Å and 3 Ca at 2.93 Å"}, "lowest_mixture_of_other_formulas": [{"formula": "CaSe", "space_group": "Fm-3m", "share_of_atoms": 0.5, "formation_energy_eV_per_atom": -2.324, "structure_is_from": "the Materials Project"}, {"formula": "MgSe", "space_group": "P6_3mc", "share_of_atoms": 0.25, "formation_energy_eV_per_atom": -1.473, "structure_is_from": "the Materials Project"}, {"formula": "MnSe", "space_group": "F-43m", "share_of_atoms": 0.25, "formation_energy_eV_per_atom": -0.94, "structure_is_from": "the Materials Project"}], "energy_above_that_mixture_meV_per_atom": 43}, "structure": {"cell": {"a": 6.968, "b": 4.032, "c": 6.986, "beta": 109.55}, "sites": [["Ca", "1a", 0, 0, 0], ["Ca", "1f", 0, 0.5, 0.5], ["Mg", "1e", 0.5, 0.5, 0], ["Mn", "1g", 0.5, 0, 0.5], ["Se", "2m", 0.2706, 0, 0.7565], ["Se", "2n", 0.2716, 0.5, 0.2579]], "relaxed_in": "r²SCAN", "before_relaxation": {"source": "a calculated one from the Alexandria database", "space_group": "P2/m", "cell": {"a": 6.993, "b": 4.046, "c": 7.024, "beta": 109.66}, "sites": [["Ca", "1a", 0, 0, 0], ["Ca", "1f", 0, 0.5, 0.5], ["Mg", "1e", 0.5, 0.5, 0], ["Mn", "1g", 0.5, 0, 0.5], ["Se", "2m", 0.2712, 0, 0.7564], ["Se", "2n", 0.2738, 0.5, 0.2598]]}}, "notes_on_the_results": {"notes": ["The formation energy is relative to fcc Ca, hcp Mg, antiferromagnetic δ-Mn (lower in r²SCAN than its usual form) and trigonal Se.", "The MgSe in the mixture lies 11 meV per atom below a measured form, which is in space group Fm-3m (COD 9008673).", "The MnSe in the mixture lies 40 meV per atom below its usual form, which is in space group Fm-3m (COD 1541251).", "Without a U, the gap in r²SCAN of a compound with moments on an open d shell can be several times too narrow."]}, "run_times": {"relaxation_and_ground_state": ["The learned potential PET-OMat, first guess at the structure, which DFT may not use (8 atoms): 13 s on 4 vCPUs (AMD EPYC).", "r²SCAN single point, 13 runs (spin-polarised): from 10 s (8 atoms, 54 k-points, light settings) to 29 s (16 atoms, 36 k-points, light settings) on 4 vCPUs (AMD EPYC), summing to 3.6 min.", "r²SCAN single point, 3 runs (spin-polarised): from 11 s (8 atoms, 240 k-points) to 23 s (16 atoms, 120 k-points) on 16 vCPUs (AMD EPYC), summing to 48 s.", "r²SCAN relaxation (8 atoms, 54 k-points, spin-polarised, 5 steps): 12 s on 16 vCPUs (AMD EPYC).", "r²SCAN single point with band energies, 3 runs (16 atoms, 120 k-points, spin-polarised): from 20 s (bands at 22 k-points) to 31 s (bands at 68 k-points) on 16 vCPUs (AMD EPYC), summing to 81 s.", "Together these used 53 vCPU-minutes."]}}